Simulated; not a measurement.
{"formula": "UO2", "space_group": "Fm-3m", "property": "the elastic constants, and the bulk, shear and Young's moduli", "method": {"name": "small strains, starting from the crystal as relaxed in PBEsol", "program": "our DFT code", "run_in": "PBEsol", "as_run": ["Our DFT code strained the relaxed crystal, in PBEsol."], "in_general": "The cell is strained slightly along each independent direction, its atoms are relaxed, and the elastic constants are read from the stresses, in the ground state's own method and magnetic order. The moduli are Hill's means for a dense polycrystal at 0 K. They say how a perfect crystal gives at first, and nothing of when it yields or breaks. Our DFT code, VASP or ABINIT gives the forces and stresses, and our own scripts fit the constants to them. Outside our DFT code they also relax the atoms, and they correct VASP's stress for its cutoff.", "caveats": ["The ground state's runs didn't search the filling of the open d or f shell, so a state of lower energy, perhaps with a gap, may have been missed."]}, "notes": ["Our DFT code strained the relaxed crystal, in PBEsol."], "values": {"bulk_modulus_in_GPa": 221, "shear_modulus_in_GPa": 97, "Young's_modulus_in_GPa": 255}, "structure": {"cell": {"a": 5.355}, "sites": [["U", "4a", 0, 0, 0], ["O", "8c", 0.25, 0.25, 0.25]], "relaxed_in": "PBEsol", "starting_structure": "a measured one from the Crystallography Open Database"}, "notes_on_the_results": {"notes": ["Elastic constants in GPa (atoms relaxed under strains of about 2%): C₁₁ = 398, C₁₂ = 133, C₄₄ = 78.9.", "A polycrystal, by Hill's mean: bulk modulus 221 GPa, shear modulus 97.3 GPa, Young's modulus 255 GPa, Poisson's ratio 0.31."]}, "run_times": {"this_calculation": ["Our DFT code, PBEsol relaxation in a fixed cell for the elastic constants, 2 runs (3 atoms, 20×20×20 k-mesh, spin-polarised, 3 steps): 25 to 36 s each on 16 vCPUs.", "Our DFT code, PBEsol relaxation in a fixed cell for the elastic constants (3 atoms, 20×20×20 k-mesh, spin-polarised, 1 step): 6 s on 4 vCPUs (AMD EPYC).", "Together these used 17 vCPU-minutes."]}}